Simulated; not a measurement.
{"formula": "NaBa4Bi3O12", "space_group": "Im-3m", "property": "infrared spectrum", "method": {"name": "r²SCAN, from the harmonic vibrations at Γ and the Born charges", "program": "dft", "known_error": "In our tests of r²SCAN on 200 measured infrared and Raman lines of 41 crystals, half of the frequencies were within 1.6% and nine in ten within 7%, soft ones worst, but no intensity was compared with a measurement."}, "notes": ["Only a few kinds of bond are examined in naming a mode's motion, so it may also stretch others.", "The lines are at their harmonic, transverse frequencies, and a negative one is imaginary. Stability away from Γ wasn't calculated. Intensities are areas, averaged over directions and for a mole of the formula as it's written. A relative one has the largest as 100, and is null where symmetry forbids the line. Only the main shares of the kinetic energy are given.", "The values leave out spin–orbit coupling.", "The remaining notes are on the crystal's structure and ground state.", "The gap in r²SCAN is typically 20 to 30% too narrow, by our tests."], "caution": "Some of these results are doubtful; see the notes after them.", "values": {"infrared_active_lines": 8, "strongest_line_cm-1": null, "as_calculated_for_the_unstable_structure": {"strongest_line_cm-1": 553, "its_intensity_km_per_mol": 4764, "total_intensity_km_per_mol": 14718, "highest_polar_longitudinal_frequency_cm-1": 675, "lines": [{"frequency_cm-1": -79, "symmetry": "T1g", "relative_intensity": null, "raman_active": false, "kinetic_energy": "O 100%"}, {"frequency_cm-1": 42, "symmetry": "A2u", "relative_intensity": null, "raman_active": false, "kinetic_energy": "Ba 100%"}, {"frequency_cm-1": 62, "symmetry": "T1u", "relative_intensity": 13, "raman_active": false, "kinetic_energy": "Ba 81%"}, {"frequency_cm-1": 76, "symmetry": "Eu", "relative_intensity": null, "raman_active": false, "kinetic_energy": "Ba 100%"}, {"frequency_cm-1": 80, "symmetry": "T2u", "relative_intensity": null, "raman_active": false, "kinetic_energy": "Ba 90%"}, {"frequency_cm-1": 92, "symmetry": "T1u", "relative_intensity": 30, "raman_active": false, "kinetic_energy": "Ba 67%, Bi 18%"}, {"frequency_cm-1": 114, "symmetry": "T1u", "relative_intensity": 8, "raman_active": false, "kinetic_energy": "Bi 76%, O 18%"}, {"frequency_cm-1": 161, "symmetry": "T2u", "relative_intensity": null, "raman_active": false, "kinetic_energy": "Bi 61%, O 37%"}, {"frequency_cm-1": 169, "symmetry": "T2g", "relative_intensity": null, "raman_active": true, "kinetic_energy": "O 100%"}, {"frequency_cm-1": 174, "symmetry": "T2u", "relative_intensity": null, "raman_active": false, "kinetic_energy": "O 100%"}, {"frequency_cm-1": 186, "symmetry": "T1u", "relative_intensity": 99, "raman_active": false, "kinetic_energy": "O 76%, Bi 21%"}, {"frequency_cm-1": 216, "symmetry": "T1u", "relative_intensity": 32, "raman_active": false, "kinetic_energy": "O 54%, Na 39%"}, {"frequency_cm-1": 258, "symmetry": "T1g", "relative_intensity": null, "raman_active": false, "kinetic_energy": "O 100%"}, {"frequency_cm-1": 259, "symmetry": "T1u", "relative_intensity": 0, "raman_active": false, "kinetic_energy": "Na 54%, O 25%"}, {"frequency_cm-1": 283, "symmetry": "T2u", "relative_intensity": null, "raman_active": false, "kinetic_energy": "O 61%, Bi 32%"}, {"frequency_cm-1": 346, "symmetry": "T2g", "relative_intensity": null, "raman_active": true, "kinetic_energy": "O 100%"}, {"frequency_cm-1": 523, "symmetry": "A2g", "relative_intensity": null, "raman_active": false, "kinetic_energy": "O 100%", "motion": "stretches Bi–O"}, {"frequency_cm-1": 550, "symmetry": "Eg", "relative_intensity": null, "raman_active": true, "kinetic_energy": "O 100%", "motion": "stretches Bi–O"}, {"frequency_cm-1": 553, "symmetry": "T1u", "relative_intensity": 100, "raman_active": false, "kinetic_energy": "O 98%", "motion": "stretches Bi–O"}, {"frequency_cm-1": 647, "symmetry": "T1u", "relative_intensity": 27, "raman_active": false, "kinetic_energy": "O 90%", "motion": "stretches Bi–O"}, {"frequency_cm-1": 651, "symmetry": "A1g", "relative_intensity": null, "raman_active": true, "kinetic_energy": "O 100%", "motion": "stretches Bi–O"}, {"frequency_cm-1": 682, "symmetry": "Eg", "relative_intensity": null, "raman_active": true, "kinetic_energy": "O 100%", "motion": "stretches Bi–O"}]}}, "structure": {"cell": {"a": 8.559}, "sites": [["Na", "2a", 0, 0, 0], ["Ba", "8c", 0.25, 0.25, 0.25], ["Bi", "6b", 0, 0.5, 0.5], ["O", "12d", 0.25, 0, 0.5], ["O", "12e", 0.2663, 0, 0]], "relaxed_in": "r²SCAN", "starting_structure": "a calculated one from the Materials Project"}, "ground_state": {"method": "r²SCAN", "program": "dft", "energy_above_hull_meV_per_atom": 0, "magnetic_order": "none"}, "notes_on_the_results": {"notes": ["By symmetry, the optical modes are A1g + 2Eg + 2T2g, seen in Raman spectra alone; 8T1u, seen in infrared spectra alone; and A2g + A2u + Eu + 2T1g + 4T2u, seen in neither.", "The second strongest line, at 186 cm⁻¹, is 99% as strong as the strongest, so a small error could make them change places. No line or strength counts as a value, since the structure is unstable.", "The Born charges, as means over directions and each element's atoms, are 1.32 for Na, 2.71 for Ba, 4.90 for Bi and −2.24 for O. A line's dipole needn't follow from the mean Born charges, since their principal values run from 3.08 to 5.81 for Bi and from −4.23 to −1.62 for O. A flat surface's strongest phonon polariton, at which the permittivity is −1, lies at 313 cm⁻¹, and comes from lines of lower frequency than the one at 553 cm⁻¹.", "An imaginary frequency means that in r²SCAN the crystal would distort along that vibration. Moving the atoms along the vibration at 79i cm⁻¹ would lower the space group to I4/m, R-3 or C2/m, or further, depending on how its components are combined."]}, "run_times": {"this_property": ["r²SCAN DFPT Γ-point phonons, permittivity and Born charges with their ground state (20 atoms, 5×5×5 k-mesh, further k-points of its own for the field's response): 1.8 min on 16 vCPUs (AMD EPYC)."]}}